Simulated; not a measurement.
{"formula": "KMgH9C2O10", "space_group": "P-1", "property": "phonon spectrum", "method": {"name": "harmonic phonons by finite displacements in r²SCAN", "program": "Our DFT code for the forces and phonopy 4.13 for the interpolation, with our own scripts for the force constants and sums", "known_error": "In our tests of r²SCAN, 11 of 136 crystals with a measured structure had an imaginary mode, and in 7 crystals whose lowest mode was at 20i to 73i cm⁻¹, VASP's lay within 9 cm⁻¹ of it."}, "notes": ["The force constants are from frozen waves at 8 distinct wavevectors, on a superlattice that is at least 10 Å across.", "The LO–TO splitting is from Born charges and ε∞ found by perturbation theory in our DFT code with r²SCAN.", "The optical frequencies at Γ are without the shift of the longitudinal modes.", "The zone's boundary is listed only where a wave doubles the cell.", "The dispersion's lines are in the reciprocal axes of the conventional cell, and run from Γ up to the wave that doubles the primitive cell. A point with * is interpolated, which is least sure for the lowest branches, and can make a real mode imaginary. At ζ = 0 the longitudinal modes have their shift for that direction.", "A negative frequency is an imaginary one.", "Wavevectors q are in the reciprocal axes of the conventional cell.", "The remaining notes are on the crystal's structure and ground state.", "The gap in r²SCAN is typically 20 to 30% too narrow, by our tests."], "caution": "Some of these results are doubtful; see the notes after them.", "values": {"has_imaginary_modes": true, "most_imaginary_frequency_cm-1": -505, "most_imaginary_at": "Γ", "highest_frequency_cm-1": 3573, "optical_frequencies_at_gamma_cm-1": [-505, 75, 76, 96, 126, 126, 136, 140, 146, 157, 178, 181, 187, 205, 207, 229, 233, 234, 263, 268, 285, 321, 352, 363, 382, 420, 448, 465, 615, 620, 686, 691, 693, 700, 741, 775, 795, 818, 832, 852, 855, 868, 870, 895, 948, 960, 1075, 1092, 1274, 1420, 1487, 1524, 1525, 1661, 1674, 1676, 1692, 1693, 3163, 3172, 3247, 3252, 3314, 3322, 3540, 3544], "highest_longitudinal_frequency_at_gamma_cm-1": 3573, "frequencies_at_zone_boundary_cm-1": {"q = (1/2, 1/2, 1/2)": [-448, 55, 81, 86, 94, 100, 107, 113, 119, 126, 141, 154, 158, 161, 174, 193, 209, 210, 223, 226, 248, 271, 273, 296, 313, 330, 371, 373, 425, 447, 465, 626, 642, 688, 694, 709, 724, 728, 784, 799, 815, 832, 840, 856, 860, 901, 910, 926, 955, 1076, 1091, 1280, 1449, 1488, 1529, 1564, 1663, 1672, 1685, 1687, 1689, 3179, 3184, 3240, 3263, 3319, 3333, 3548, 3562], "q = (1/2, 1/2, 0)": [-438, 56, 79, 82, 94, 102, 115, 125, 130, 130, 137, 149, 150, 153, 178, 199, 205, 210, 226, 238, 242, 247, 267, 292, 312, 348, 366, 378, 421, 456, 477, 608, 637, 684, 686, 693, 723, 734, 781, 796, 818, 846, 851, 856, 858, 894, 898, 920, 968, 1075, 1091, 1279, 1442, 1492, 1527, 1555, 1658, 1674, 1680, 1689, 1697, 3175, 3190, 3255, 3256, 3314, 3321, 3547, 3568], "q = (1/2, 0, 1/2)": [-396, 51, 76, 87, 101, 101, 109, 113, 128, 132, 138, 148, 161, 165, 171, 190, 204, 214, 223, 227, 253, 271, 280, 305, 311, 322, 365, 376, 445, 452, 482, 614, 623, 689, 690, 693, 696, 770, 784, 801, 809, 830, 851, 852, 875, 880, 895, 912, 992, 1077, 1091, 1279, 1457, 1496, 1534, 1550, 1670, 1670, 1679, 1683, 1701, 3166, 3172, 3246, 3265, 3311, 3339, 3551, 3560], "q = (0, 1/2, 1/2)": [-391, 57, 71, 84, 92, 96, 103, 113, 114, 135, 137, 153, 155, 157, 178, 201, 209, 223, 223, 233, 237, 260, 268, 290, 291, 335, 360, 377, 423, 450, 474, 613, 628, 687, 688, 692, 708, 727, 801, 811, 813, 841, 846, 861, 870, 881, 916, 917, 961, 1073, 1093, 1274, 1424, 1491, 1529, 1563, 1663, 1678, 1682, 1689, 1715, 3167, 3212, 3245, 3255, 3326, 3363, 3538, 3547], "q = (0, 0, 1/2)": [-341, 63, 67, 74, 82, 95, 103, 116, 125, 130, 139, 147, 158, 167, 178, 189, 207, 219, 238, 250, 252, 252, 254, 275, 329, 359, 365, 404, 418, 456, 477, 615, 646, 690, 690, 695, 721, 760, 773, 799, 813, 827, 834, 864, 868, 902, 924, 924, 957, 1076, 1092, 1274, 1421, 1484, 1532, 1537, 1670, 1670, 1677, 1693, 1694, 3161, 3185, 3251, 3256, 3318, 3345, 3540, 3548], "q = (0, 1/2, 0)": [-263, 55, 73, 82, 88, 94, 113, 116, 128, 130, 138, 145, 162, 175, 180, 182, 196, 197, 225, 231, 258, 260, 270, 309, 316, 338, 367, 374, 444, 449, 478, 621, 633, 692, 693, 698, 699, 775, 780, 808, 819, 850, 852, 858, 870, 898, 925, 927, 954, 1076, 1092, 1275, 1417, 1492, 1551, 1552, 1659, 1675, 1682, 1687, 1702, 3172, 3198, 3245, 3265, 3309, 3340, 3540, 3546], "q = (1/2, 0, 0)": [-247, 56, 77, 77, 83, 85, 102, 120, 129, 131, 150, 151, 158, 174, 187, 193, 203, 218, 232, 240, 244, 246, 283, 304, 312, 336, 356, 398, 428, 452, 475, 615, 647, 683, 695, 706, 716, 779, 794, 807, 821, 835, 837, 853, 861, 889, 919, 931, 975, 1073, 1093, 1280, 1445, 1482, 1528, 1586, 1666, 1668, 1682, 1682, 1697, 3168, 3172, 3253, 3258, 3309, 3330, 3550, 3563]}, "dispersion_cm-1": {"(ζ, 0, 0)": {"ζ = 0": [-67, 0, 0, 0, 75, 79, 96, 126, 129, 137, 140, 157, 169, 181, 187, 205, 205, 218, 233, 234, 259, 263, 272, 285, 321, 360, 382, 412, 448, 464, 532, 615, 662, 686, 693, 696, 741, 775, 795, 804, 818, 833, 852, 860, 868, 895, 914, 960, 964, 1077, 1092, 1279, 1420, 1524, 1524, 1544, 1673, 1674, 1677, 1692, 1701, 3163, 3181, 3247, 3254, 3314, 3332, 3540, 3562], "ζ = 1/4*": [-152, 50, 51, 63, 80, 85, 96, 124, 127, 132, 143, 151, 168, 172, 187, 193, 209, 223, 232, 238, 247, 254, 278, 287, 321, 358, 378, 402, 439, 469, 483, 614, 654, 686, 692, 700, 728, 779, 786, 802, 822, 832, 848, 855, 868, 898, 916, 933, 972, 1077, 1092, 1279, 1434, 1496, 1527, 1571, 1670, 1671, 1679, 1689, 1698, 3164, 3177, 3251, 3255, 3311, 3332, 3545, 3562], "ζ = 1/2": [-247, 56, 77, 77, 83, 85, 102, 120, 129, 131, 150, 151, 158, 174, 187, 193, 203, 218, 232, 240, 244, 246, 283, 304, 312, 336, 356, 398, 428, 452, 475, 615, 647, 683, 695, 706, 716, 779, 794, 807, 821, 835, 837, 853, 861, 889, 919, 931, 975, 1073, 1093, 1280, 1445, 1482, 1528, 1586, 1666, 1668, 1682, 1682, 1697, 3168, 3172, 3253, 3258, 3309, 3330, 3550, 3563]}, "(0, ζ, 0)": {"ζ = 0": [-258, 0, 0, 0, 75, 90, 97, 126, 127, 140, 141, 148, 157, 178, 185, 187, 205, 209, 229, 234, 242, 263, 285, 292, 321, 354, 382, 394, 437, 448, 475, 615, 632, 687, 693, 693, 741, 774, 781, 795, 818, 852, 853, 868, 868, 882, 895, 956, 960, 1075, 1092, 1275, 1420, 1507, 1524, 1549, 1662, 1674, 1680, 1692, 1705, 3163, 3195, 3247, 3269, 3314, 3331, 3540, 3545], "ζ = 1/4*": [-261, 35, 50, 75, 83, 88, 97, 120, 125, 133, 145, 149, 155, 168, 179, 191, 199, 208, 227, 239, 250, 258, 274, 303, 320, 348, 374, 382, 438, 450, 478, 616, 634, 690, 692, 694, 720, 777, 778, 800, 821, 848, 852, 866, 867, 889, 907, 944, 959, 1076, 1092, 1275, 1419, 1497, 1539, 1551, 1660, 1677, 1679, 1690, 1703, 3167, 3196, 3246, 3267, 3312, 3336, 3540, 3546], "ζ = 1/2": [-263, 55, 73, 82, 88, 94, 113, 116, 128, 130, 138, 145, 162, 175, 180, 182, 196, 197, 225, 231, 258, 260, 270, 309, 316, 338, 367, 374, 444, 449, 478, 621, 633, 692, 693, 698, 699, 775, 780, 808, 819, 850, 852, 858, 870, 898, 925, 927, 954, 1076, 1092, 1275, 1417, 1492, 1551, 1552, 1659, 1675, 1682, 1687, 1702, 3172, 3198, 3245, 3265, 3309, 3340, 3540, 3546]}, "(0, 0, ζ)": {"ζ = 0": [-347, 0, 0, 0, 75, 84, 109, 126, 128, 138, 140, 146, 157, 178, 187, 194, 205, 209, 230, 234, 245, 263, 268, 285, 321, 363, 382, 413, 420, 448, 477, 615, 647, 688, 693, 696, 732, 741, 780, 795, 818, 832, 852, 856, 868, 895, 899, 948, 960, 1076, 1092, 1274, 1420, 1487, 1524, 1537, 1669, 1674, 1676, 1692, 1695, 3163, 3183, 3247, 3260, 3314, 3345, 3540, 3547], "ζ = 1/4*": [-344, 35, 44, 69, 79, 85, 105, 115, 118, 140, 142, 149, 166, 171, 177, 189, 202, 222, 234, 235, 247, 261, 269, 277, 324, 359, 376, 409, 418, 452, 476, 614, 647, 690, 691, 695, 726, 750, 776, 797, 818, 829, 838, 864, 871, 896, 908, 941, 959, 1076, 1092, 1274, 1421, 1485, 1528, 1537, 1670, 1672, 1677, 1692, 1694, 3162, 3184, 3249, 3258, 3317, 3345, 3540, 3547], "ζ = 1/2": [-341, 63, 67, 74, 82, 95, 103, 116, 125, 130, 139, 147, 158, 167, 178, 189, 207, 219, 238, 250, 252, 252, 254, 275, 329, 359, 365, 404, 418, 456, 477, 615, 646, 690, 690, 695, 721, 760, 773, 799, 813, 827, 834, 864, 868, 902, 924, 924, 957, 1076, 1092, 1274, 1421, 1484, 1532, 1537, 1670, 1670, 1677, 1693, 1694, 3161, 3185, 3251, 3256, 3318, 3345, 3540, 3548]}}, "density_of_states": {"bin_width_cm-1": 200, "percent_of_modes": [22, 17, 4, 12, 14, 3, 1, 6, 7, 0, 0, 0, 0, 0, 0, 3, 6, 3], "percent_imaginary": 1.5}, "mean_frequency_cm-1": null, "zero_point_energy_meV_per_atom": null, "vibrational_entropy_J_per_K_mol_atoms": null, "isochoric_heat_capacity_J_per_K_mol_atoms": null}, "structure": {"cell": {"a": 5.305, "b": 6.669, "c": 6.985, "alpha": 116.32, "beta": 90.55, "gamma": 107.5}, "sites": [["K", "1a", 0, 0, 0], ["Mg", "1h", 0.5, 0.5, 0.5], ["H", "1c", 0, 0.5, 0], ["H", "2i", 0.0034, 0.668, 0.4256], ["H", "2i", 0.195, 0.2061, 0.5991], ["H", "2i", 0.3639, 0.7472, 0.8734], ["H", "2i", 0.4245, 0.9176, 0.7609], ["C", "2i", 0.3722, 0.6938, 0.2024], ["O", "2i", 0.1374, 0.2714, 0.51], ["O", "2i", 0.1983, 0.6721, 0.0524], ["O", "2i", 0.2927, 0.5681, 0.2986], ["O", "2i", 0.3919, 0.1597, 0.7564], ["O", "2i", 0.4629, 0.7847, 0.7682]], "relaxed_in": "r²SCAN", "starting_structure": "a calculated one from the Materials Project"}, "ground_state": {"method": "r²SCAN", "program": "our DFT code", "energy_above_hull_meV_per_atom": 1, "magnetic_order": "none"}, "notes_on_the_results": {"notes": ["There are imaginary modes at 8 of the 8 wavevectors that were calculated. The lowest calculated mode is 505i cm⁻¹ at Γ. It has 72% of its kinetic energy on H, 13% on C and 12% on O. H moves furthest. So the crystal would distort at 0 K, unless zero-point motion prevents it. Heat can make such a structure stable, which harmonic phonons can't show.", "The sums over the modes don't count as values, since they need every mode to be real. With every imaginary mode, which is 1.5% of all, taken as a real one of the same size, the sums over the zone give a mean frequency of 952 cm⁻¹, a zero-point energy of 177.1 meV per atom, and at 298 K an entropy of 13.6 and a heat capacity of 12.4 J/(K·mol of atoms). The lowest gap in the spectrum runs from 533 to 608 cm⁻¹."]}, "run_times": {"this_property": ["Our DFT code, r²SCAN single point, 79 runs (23 atoms, 64 k-points): 12 to 24 s each on 4 vCPUs (AMD EPYC), summing to 22 min.", "Our DFT code, r²SCAN single point, 255 runs (46 atoms, 32 k-points): 7 to 15 s each on 16 vCPUs (AMD EPYC), summing to 49 min.", "Our DFT code, r²SCAN DFPT permittivity and Born charges with their ground state (23 atoms, 60 k-points, further k-points of its own for the field's response): 11 s on 16 vCPUs (AMD EPYC).", "phonopy, phonon spectrum and thermal properties from given force constants (23 atoms): 20 s on 4 vCPUs (AMD EPYC).", "phonopy, phonon density of states from given force constants (23 atoms): 9 s on 4 vCPUs (AMD EPYC).", "phonopy, phonon dispersion from given force constants (23 atoms): 2 s on 4 vCPUs (AMD EPYC).", "Together these used 14 vCPU-hours."]}}